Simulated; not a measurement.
{"formula": "Cs2In4O7", "space_group": "P-31m", "property": "relaxed structure and formation energy", "method": {"name": "r²SCAN", "program": "dft", "known_error": "On oxides and halides in our tests, it missed measured formation enthalpies by 0.07 eV per atom and volumes by 1% on average. Its competing phases and elements may have used any of our builds. Put on one zero, their energies agreed within 0.13 meV per atom in nine of ten, but about one magnetic run in fifty ended in another state."}, "notes": ["A learned potential took the relaxation's first steps, and DFT finished it. No distortion of lower symmetry was looked for, except any that an order of spins or orbitals brings, so the crystal may be unstable against one.", "The hull is built from a list of measured and predicted phases of these elements, in the same method. Most of those were relaxed by a learned potential and then loosely by DFT, which in a few left the potential's cell as it was.", "A label such as In1 counts that element's sites, in the structure's order.", "The formation energy is relative to bcc Cs, tetragonal In and O₂ molecules.", "Our list of phases has no other structure of this formula, so none was compared.", "The gap of an oxide of Zn, Cd, In or tetravalent Sn in r²SCAN is often half the real one."], "values": {"formation_energy_eV_per_atom": -1.739, "energy_above_hull_meV_per_atom": 21, "cohesive_energy_eV_per_atom": 4.11, "band_gap_eV": 2.12, "gap_is_direct": false, "least_direct_gap_eV": 2.19, "density_g_per_cm3": 6.55, "volume_Å3_per_atom": 16.33, "magnetic_order": "none", "dimensions_of_bonding": 3, "is_polar": false, "nearest_neighbours_Å": {"In–O": 2.06, "Cs–O": 3.15}, "neighbours": {"Cs": "9 O (6 at 3.15 and 3 at 3.31 Å) and 3 Cs at 3.31 Å", "In1": "6 O at 2.20 Å [InO₆ octahedron, angles 83 to 94°]", "In2": "4 O (1 at 2.06 and 3 at 2.08 Å) [InO₄ tetrahedron, angles 103 to 115°]", "O1": "2 In at 2.06 Å (180° apart) and 6 Cs at 3.31 Å", "O2": "3 In (1 at 2.08 and 2 at 2.20 Å) and 2 Cs at 3.15 Å"}, "shortest_distances_of_other_pairs_Å": {"In–In": 3.31, "Cs–In": 3.73}, "lowest_mixture_of_other_formulas": [{"formula": "CsIn3O5", "space_group": "Pnma", "share_of_atoms": 0.865, "formation_energy_eV_per_atom": -1.796, "structure_is_from": "the Materials Project"}, {"formula": "Cs3InO3", "space_group": "P2_1/c", "share_of_atoms": 0.135, "formation_energy_eV_per_atom": -1.528, "structure_is_from": "the Materials Project"}], "energy_above_that_mixture_meV_per_atom": 21}, "structure": {"cell": {"a": 5.729, "c": 7.468}, "sites": [["Cs", "2c", "1/3", "2/3", 0], ["In", "2d", "1/3", "2/3", 0.5], ["In", "2e", 0, 0, 0.2764], ["O", "1a", 0, 0, 0], ["O", "6k", 0.353, 0, 0.3413]], "relaxed_in": "r²SCAN", "before_relaxation": {"source": "a calculated one, made by putting other elements into a structure from the Materials Project or the Crystallography Open Database and relaxing it with the learned potential PET-OMat", "space_group": "P-31m", "cell": {"a": 5.799, "c": 7.571}, "sites": [["Cs", "2c", "1/3", "2/3", 0], ["In", "2d", "1/3", "2/3", 0.5], ["In", "2e", 0, 0, 0.2762], ["O", "1a", 0, 0, 0], ["O", "6k", 0.3532, 0, 0.3405]]}}, "notes_on_the_results": {"notes": ["Through its 6 O, In1 shares edges with 3 In, and corners with 6 In (In–O–In 120°). Through its 4 O, In2 shares corners with 7 In (In–O–In 120 to 180°). That count leaves out Cs.", "The relaxed crystal is itself among the listed phases, one built by analogy with a form of Rb₂In₄O₇.", "No moments survive from a start with parallel spins.", "The band gap is indirect, from M to Γ. The least direct gap lies at Γ."]}, "run_times": {"relaxation_and_ground_state": ["The learned potential PET-MAD, first guess at the structure, which DFT may not use (13 atoms): 18 s on 4 vCPUs (AMD EPYC).", "r²SCAN single point, 2 runs (13 atoms): 9 s (48 k-points, spin-polarised) and 11 s (245 k-points) on 4 vCPUs (Intel Xeon).", "r²SCAN relaxation (13 atoms, 48 k-points, 4 steps): 16 s on 4 vCPUs (Intel Xeon).", "r²SCAN single point with band energies, 2 runs (13 atoms, 48 k-points): 18 s (bands at 33 k-points) and 28 s (bands at 55 k-points) on 4 vCPUs (Intel Xeon).", "Together these used 6.7 vCPU-minutes."]}}